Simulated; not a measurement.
{"formula": "Ca4NiCo3Si8O24", "space_group": "P1", "property": "Bader charges", "method": {"name": "r²SCAN+U (U = 2.4 eV on Ni and 2.3 eV on Co), with Bader's analysis of the density", "program": "our DFT code", "known_error": "In our tests on over 100 crystals, our DFT code's and VASP's mean charges of an element differed by 0.01 e in the median, and by about 0.3 e at most, in perchlorates, where our DFT code's match a calculation with all the electrons."}, "notes": ["Sites are numbered by element in the order of the structure's list, and are given only where an element's atoms differ by 0.05 e or more.", "A Bader charge is not an oxidation state: in a salt it's usually smaller, and in an alloy it also counts how the atoms share the space.", "Our own script averages the atoms' charges, and gives any maximum of the density on a bond between two like atoms of a non-metal or metalloid to those atoms.", "The remaining notes are on the crystal's structure and ground state.", "In our tests on oxides, the gap in r²SCAN with a U missed measured ones by 0.5 eV on average, and was about as often too wide as too narrow.", "r²SCAN+U can choose the wrong magnetic order, or give one to a crystal that really has none."], "structure": {"cell": {"a": 5.258, "b": 6.63, "c": 13.252, "alpha": 90.74, "beta": 101.34, "gamma": 101.54}, "sites": [["Ca", "1a", 0, 0, 0], ["Ca", "1a", 0.2006, 0.4046, 0.7027], ["Ca", "1a", 0.4986, 1.0005, 0.5006], ["Ca", "1a", 0.7019, 0.4032, 0.2016], ["Ni", "1a", 0.3963, 0.7937, 0.8971], ["Co", "1a", 0.3041, 0.6094, 0.3045], ["Co", "1a", 0.8038, 0.6095, 0.8054], ["Co", "1a", 0.8964, 0.7947, 0.3975], ["Si", "1a", 0.0606, 0.5082, 0.0407], ["Si", "1a", 0.1421, 0.8975, 0.6623], ["Si", "1a", 0.235, 0.0814, 0.2536], ["Si", "1a", 0.4662, 0.3218, 0.9485], ["Si", "1a", 0.5582, 0.5078, 0.5413], ["Si", "1a", 0.6418, 0.8955, 0.1602], ["Si", "1a", 0.7327, 0.0819, 0.7548], ["Si", "1a", 0.9654, 0.3222, 0.4485], ["O", "1a", 0.0619, 0.6747, 0.9537], ["O", "1a", 0.0828, 0.5917, 0.1559], ["O", "1a", 0.1176, 0.8137, 0.547], ["O", "1a", 0.1467, 0.7322, 0.7497], ["O", "1a", 0.2331, 0.9086, 0.3372], ["O", "1a", 0.2699, 0.3331, 0.5174], ["O", "1a", 0.2897, 0.3692, 0.0361], ["O", "1a", 0.3347, 0.0909, 0.9069], ["O", "1a", 0.3673, 0.3123, 0.2948], ["O", "1a", 0.4122, 0.0336, 0.1663], ["O", "1a", 0.4294, 0.0732, 0.6855], ["O", "1a", 0.4663, 0.4975, 0.8661], ["O", "1a", 0.5565, 0.6742, 0.4545], ["O", "1a", 0.5827, 0.5902, 0.6568], ["O", "1a", 0.6171, 0.8139, 0.0446], ["O", "1a", 0.644, 0.7295, 0.2472], ["O", "1a", 0.7278, 0.9071, 0.8376], ["O", "1a", 0.7717, 0.334, 0.0167], ["O", "1a", 0.7885, 0.3701, 0.5359], ["O", "1a", 0.8326, 0.0914, 0.4073], ["O", "1a", 0.8673, 0.3122, 0.7966], ["O", "1a", 0.9104, 0.0338, 0.6677], ["O", "1a", 0.9306, 0.0702, 0.1845], ["O", "1a", 0.9674, 0.4956, 0.3652]], "relaxed_in": "r²SCAN+U (U = 2.4 eV on Ni and 2.3 eV on Co)", "starting_structure": "a calculated one from the Materials Project"}, "values": {"mean_charges_e": {"Ca": 1.64, "Ni": 1.4, "Co": 1.46, "Si": 3.32, "O": -1.62}, "charges_of_unlike_sites_e": {"O1": -1.56, "O2": -1.59, "O3": -1.6, "O4": -1.56, "O5": -1.57, "O6": -1.7, "O7": -1.7, "O8": -1.59, "O9": -1.59, "O10": -1.7, "O11": -1.7, "O12": -1.56, "O13": -1.57, "O14": -1.59, "O15": -1.59, "O16": -1.57, "O17": -1.56, "O18": -1.7, "O19": -1.7, "O20": -1.59, "O21": -1.59, "O22": -1.7, "O23": -1.7, "O24": -1.57}, "mean_basin_volumes_Å3": {"Ca": 11.6, "Ni": 8.7, "Co": 9.0, "Si": 2.8, "O": 14.1}}, "ground_state": {"method": "r²SCAN+U", "program": "our DFT code", "energy_above_hull_meV_per_atom": 0, "magnetic_order": "antiferromagnetic"}, "run_times": {"this_property": ["Our DFT code, r²SCAN+U single point with Bader charges (80 atoms, 48 k-points, spin-polarised): 11 min on 16 vCPUs (AMD EPYC)."]}}